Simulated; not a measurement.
{"material": "amorphous Al₀.₆Nd₀.₄O₁.₅ on Si", "family": "amorphous insulators on silicon, germanium and other cubic channels", "design": {"channel": "Si", "host": "Al", "guest": "Nd", "share": 0.4, "nitrogen": 0}, "what": "one periodic stack of amorphous Al₀.₆Nd₀.₄O₁.₅ and Si(001), with two interfaces", "formula": "Al29Nd19O88Si88", "method": "A stack is periodic, with two abrupt interfaces on Si(001), and has no native oxide, interlayer, hydrogen or fixed charge. The insulator has just enough extra anions to take the electrons of the faces' cut bonds. The insulator was melted and quenched between the faces by the learned potential PET-MAD, with every mass set to 25 u, under restraints that keep the channel whole, its back bonds free of anions, the anions apart and the film unpolarised. Then r²SCAN relaxed it for up to about eight steps at one k-point, with the channel's inner planes held, and lined up the two sides by the potentials at their atoms. The insulator's edges are medians over 6 cells of the glass alone, which PET-MAD quenched and r²SCAN relaxed. They are from PBE0 with 1/ε∞ of exact exchange, in one snapshot of PET-MAD's zero-point and 300 K vibrations. The channel's edges are HSE06's at r²SCAN's lattice, with the valence edge raised as spin–orbit coupling raises r²SCAN's. The code is our DFT code, but for the channel's lattice and spin–orbit shift and the glass's ε∞, which are VASP's.", "check_against_measurements": {"summary": "This method failed its check, against internal photoemission from one group on 12 channels and photoemission from seven groups on silicon. Between channels, a change in the insulator's conduction edge over the channel's valence edge was 0.68 eV off (root mean square), where 0.5 was allowed and predicting no change gives 0.70. A change of insulator was 0.69 eV off for electrons, against 0.64, and 0.87 for holes, against 0.92. Without silica, both were about twice as far off as predicting no change. Against internal photoemission, the conduction edges of insulators other than silica lay 0.5 eV too low on silicon, on average, and 0.5 eV too high on germanium. Barriers for holes were 0.7 eV too high on average, and Al₂O₃'s and HfO₂'s on silicon 0.9 to 2.3 eV too high. Nine of the alloy channels weren't compared, SiGe among them. The channel's gap, which the barrier for electrons subtracts, is unchecked, as are the density, the permittivity and the bonds.", "properties": {}}, "known_limit": "Where our DFT code holds a lanthanide's 4f shell in the core, it uses pslibrary's PAW files with an added f projector. That projector was set by agreement with VASP, so a repeat in VASP isn't wholly independent.", "caveats": ["The potential feels no long-range field, and it sets where the ions near the interface end up, and so the interface's dipole. Melting eight pairs again in r²SCAN moved their mean barriers by up to 0.7 eV, and the standard errors leave that out.", "A stack has a gap if r²SCAN gives it over 0.3 eV at its one k-point. The others are averaged in, and the mean is unsound if they are the majority.", "The learned potential treated Nd as La. DFT has Nd with its 4f shell in the core, so the edges leave out any 4f levels.", "By our own rule, a cell is partly crystallised if its cations' strongest Bragg peak is over half a perfect crystal's. Glassy ones have 0.15 to 0.4 of it, and some lie between.", "The hybrid's gaps of these glasses can miss those of real films by about 2 eV either way. Silica's is 9.9 eV against a measured 8.9 (Afanas'ev and Stesmans, 2000)."], "why_null": "On silicon, melts by this potential put the conduction edges of Al₂O₃, AlN and ZrO₂ 0.9 to 1.7 eV below those from internal photoemission, so such melts' barriers are left null where the cations are mostly Al or mostly Zr.", "against_photoemission": "This very pair wasn't compared. In the check's Al₂O₃ on Si, the insulator's conduction edge over the channel's valence edge is 1.37 eV below the median of 4 series of measurements (whose values span 0.6 eV), and the barrier for holes is 1.87 eV above the median of 6 series of measurements (whose values span 1.0 eV). This design may miss by another amount.", "this_stack": {"electron_barrier_ev": null, "hole_barrier_ev": null, "r2scan_gap_at_one_k_point_ev": 1.093}, "mean_of_all_stacks": {"electron_barrier_ev": null, "hole_barrier_ev": null, "percent_with_a_gap": 100.0}, "partly_crystallised": false, "strongest_bragg_peak_of_the_cations": 0.166, "mean_atom_of_the_channel_faces": {"bonds_to_insulator_anions": 2.0, "bonds_to_insulator_cations": 0.0, "bonds_along_the_face": 0.0, "share_with_under_four_bonds": 0.0}, "largest_force_left_ev_angstrom": 0.066, "quench_ps": 14.1, "structure_from_learned_potential": {"lattice_angstrom": [[10.88, 0.0, 0.0], [0.0, 10.88, 0.0], [0.0, 0.0, 31.568]], "sites_fractional": [["Si", 0.015, 0.0106, 0.4323], ["Si", 0.2316, 0.2189, 0.4364], ["Si", 0.0407, 0.5106, 0.4343], ["Si", 0.2171, 0.7342, 0.4229], ["Si", 0.5287, 0.0295, 0.432], ["Si", 0.7296, 0.2425, 0.4355], ["Si", 0.5141, 0.5245, 0.4318], ["Si", 0.7325, 0.727, 0.4321], ["Si", 0.1372, 0.3697, 0.3897], ["Si", 0.3757, 0.1225, 0.3899], ["Si", 0.1071, 0.8721, 0.3831], ["Si", 0.3772, 0.6315, 0.3872], ["Si", 0.6246, 0.3795, 0.3899], ["Si", 0.8711, 0.1281, 0.3923], ["Si", 0.6293, 0.8763, 0.3901], ["Si", 0.8781, 0.6121, 0.3927], ["Si", 0.9998, 0.2507, 0.3471], ["Si", 0.2488, 0.9975, 0.3453], ["Si", 0.9864, 0.7421, 0.3438], ["Si", 0.255, 0.4987, 0.3451], ["Si", 0.4974, 0.2528, 0.3462], ["Si", 0.7536, 0.0014, 0.3462], ["Si", 0.502, 0.7562, 0.3449], ["Si", 0.7518, 0.4977, 0.3459], ["Si", 0.125, 0.125, 0.3016], ["Si", 0.375, 0.375, 0.3016], ["Si", 0.125, 0.625, 0.3016], ["Si", 0.375, 0.875, 0.3016], ["Si", 0.625, 0.125, 0.3016], ["Si", 0.875, 0.375, 0.3016], ["Si", 0.625, 0.625, 0.3016], ["Si", 0.875, 0.875, 0.3016], ["Si", 0.0, 0.0, 0.2585], ["Si", 0.25, 0.25, 0.2585], ["Si", 0.0, 0.5, 0.2585], ["Si", 0.25, 0.75, 0.2585], ["Si", 0.5, 0.0, 0.2585], ["Si", 0.75, 0.25, 0.2585], ["Si", 0.5, 0.5, 0.2585], ["Si", 0.75, 0.75, 0.2585], ["Si", 0.125, 0.375, 0.2154], ["Si", 0.375, 0.125, 0.2154], ["Si", 0.125, 0.875, 0.2154], ["Si", 0.375, 0.625, 0.2154], ["Si", 0.625, 0.375, 0.2154], ["Si", 0.875, 0.125, 0.2154], ["Si", 0.625, 0.875, 0.2154], ["Si", 0.875, 0.625, 0.2154], ["Si", 0.0, 0.25, 0.1723], ["Si", 0.25, 0.0, 0.1723], ["Si", 0.0, 0.75, 0.1723], ["Si", 0.25, 0.5, 0.1723], ["Si", 0.5, 0.25, 0.1723], ["Si", 0.75, 0.0, 0.1723], ["Si", 0.5, 0.75, 0.1723], ["Si", 0.75, 0.5, 0.1723], ["Si", 0.125, 0.125, 0.1292], ["Si", 0.375, 0.375, 0.1292], ["Si", 0.125, 0.625, 0.1292], ["Si", 0.375, 0.875, 0.1292], ["Si", 0.625, 0.125, 0.1292], ["Si", 0.875, 0.375, 0.1292], ["Si", 0.625, 0.625, 0.1292], ["Si", 0.875, 0.875, 0.1292], ["Si", 0.0016, 0.9937, 0.086], ["Si", 0.2491, 0.2525, 0.0861], ["Si", 0.0049, 0.494, 0.0843], ["Si", 0.2527, 0.7457, 0.0854], ["Si", 0.5066, 0.995, 0.0867], ["Si", 0.7587, 0.2428, 0.0853], ["Si", 0.5025, 0.5009, 0.087], ["Si", 0.751, 0.7496, 0.0885], ["Si", 0.1279, 0.3698, 0.0375], ["Si", 0.3822, 0.1246, 0.0475], ["Si", 0.1184, 0.8595, 0.0427], ["Si", 0.3836, 0.6269, 0.0417], ["Si", 0.6341, 0.3761, 0.0467], ["Si", 0.8821, 0.1145, 0.04], ["Si", 0.6356, 0.8729, 0.0433], ["Si", 0.8732, 0.6247, 0.0469], ["Si", 0.0359, 0.2046, 0.9964], ["Si", 0.2442, 0.0028, 0.0105], ["Si", 0.9714, 0.7487, 0.9976], ["Si", 0.2845, 0.4774, 0.9997], ["Si", 0.4952, 0.2675, 0.0066], ["Si", 0.7756, 0.969, 0.9963], ["Si", 0.5378, 0.7312, 0.9992], ["Si", 0.7374, 0.5185, 0.0038], ["O", 0.8132, 0.1282, 0.8615], ["O", 0.7647, 0.0034, 0.5288], ["O", 0.989, 0.2093, 0.9482], ["O", 0.5128, 0.7941, 0.9529], ["Nd", 0.3437, 0.8911, 0.5963], ["Al", 0.2919, 0.2618, 0.8445], ["Al", 0.3178, 0.9515, 0.701], ["Al", 0.9029, 0.8947, 0.6038], ["O", 0.209, 0.6772, 0.8664], ["O", 0.2713, 0.2421, 0.4856], ["O", 0.7629, 0.6356, 0.6052], ["Al", 0.3083, 0.7638, 0.773], ["Nd", 0.3995, 0.612, 0.668], ["O", 0.7897, 0.7859, 0.4742], ["O", 0.9279, 0.5824, 0.6872], ["O", 0.9799, 0.964, 0.4807], ["Al", 0.6002, 0.6391, 0.5937], ["Al", 0.0871, 0.0596, 0.6557], ["O", 0.6475, 0.1875, 0.6692], ["O", 0.27, 0.5319, 0.9529], ["O", 0.8769, 0.8609, 0.9829], ["O", 0.9099, 0.8036, 0.5554], ["O", 0.8066, 0.1918, 0.7391], ["O", 0.7517, 0.9346, 0.7304], ["O", 0.4539, 0.6221, 0.8843], ["Nd", 0.7015, 0.2629, 0.8071], ["O", 0.9646, 0.4229, 0.8999], ["O", 0.9354, 0.0308, 0.7882], ["O", 0.3093, 0.2779, 0.7852], ["O", 0.178, 0.6226, 0.6685], ["Al", 0.0212, 0.3818, 0.8511], ["O", 0.4432, 0.4666, 0.4712], ["O", 0.5446, 0.0877, 0.7911], ["O", 0.3907, 0.3692, 0.9915], ["O", 0.9052, 0.347, 0.8118], ["O", 0.0676, 0.511, 0.8206], ["O", 0.8572, 0.298, 0.6537], ["O", 0.1199, 0.1154, 0.4463], ["O", 0.6415, 0.3271, 0.8794], ["Nd", 0.4476, 0.1744, 0.5312], ["O", 0.0519, 0.3739, 0.7408], ["O", 0.5431, 0.5082, 0.6263], ["Al", 0.8596, 0.8887, 0.5079], ["O", 0.7085, 0.6845, 0.6917], ["O", 0.3741, 0.6253, 0.7961], ["O", 0.2615, 0.1575, 0.5775], ["O", 0.3234, 0.4213, 0.8558], ["Nd", 0.099, 0.1786, 0.7669], ["O", 0.2516, 0.8402, 0.4557], ["O", 0.2741, 0.9559, 0.5327], ["O", 0.1512, 0.1053, 0.9881], ["O", 0.3995, 0.8649, 0.8017], ["O", 0.7833, 0.3089, 0.4767], ["Nd", 0.1085, 0.1214, 0.5297], ["O", 0.2768, 0.0483, 0.7426], ["O", 0.7491, 0.9557, 0.6083], ["O", 0.8919, 0.605, 0.7686], ["Al", 0.4901, 0.174, 0.676], ["O", 0.017, 0.4331, 0.4768], ["O", 0.5313, 0.4048, 0.7934], ["O", 0.8074, 0.4676, 0.962], ["O", 0.6348, 0.6501, 0.7716], ["O", 0.0026, 0.0228, 0.6076], ["Al", 0.8286, 0.662, 0.6548], ["O", 0.4209, 0.7396, 0.5073], ["Nd", 0.0144, 0.7185, 0.8341], ["O", 0.6203, 0.1417, 0.4496], ["Nd", 0.14, 0.0819, 0.9009], ["Al", 0.2659, 0.2777, 0.6152], ["Al", 0.7536, 0.2858, 0.6972], ["O", 0.8432, 0.5237, 0.5305], ["Al", 0.9694, 0.4638, 0.7777], ["O", 0.5187, 0.7564, 0.6262], ["O", 0.5156, 0.0011, 0.5723], ["O", 0.4478, 0.0126, 0.6735], ["Al", 0.5085, 0.3687, 0.6016], ["Nd", 0.7826, 0.24, 0.9223], ["O", 0.3178, 0.9355, 0.9731], ["Nd", 0.6456, 0.8928, 0.6688], ["Nd", 0.7937, 0.1922, 0.5927], ["O", 0.298, 0.9326, 0.8921], ["O", 0.1406, 0.6214, 0.4477], ["O", 0.9044, 0.8071, 0.6503], ["Nd", 0.3294, 0.5318, 0.5276], ["O", 0.6167, 0.6362, 0.4556], ["O", 0.3835, 0.3639, 0.5658], ["O", 0.1998, 0.4292, 0.6163], ["Al", 0.8929, 0.3858, 0.509], ["Al", 0.1612, 0.5889, 0.6132], ["O", 0.2809, 0.6695, 0.5894], ["O", 0.1551, 0.2073, 0.6536], ["Nd", 0.4632, 0.3966, 0.9107], ["Al", 0.8839, 0.9953, 0.841], ["Al", 0.6557, 0.9313, 0.561], ["O", 0.6323, 0.6169, 0.9855], ["O", 0.3515, 0.7973, 0.7187], ["Al", 0.9118, 0.5513, 0.927], ["O", 0.1241, 0.2516, 0.8481], ["Al", 0.8671, 0.044, 0.737], ["Al", 0.3917, 0.1229, 0.774], ["O", 0.782, 0.8648, 0.8385], ["O", 0.1993, 0.9369, 0.6624], ["Nd", 0.6246, 0.8907, 0.7896], ["O", 0.3152, 0.094, 0.8266], ["O", 0.4289, 0.4953, 0.7282], ["O", 0.5348, 0.9337, 0.87], ["O", 0.4174, 0.2769, 0.6404], ["Al", 0.7552, 0.5864, 0.7357], ["O", 0.7338, 0.4257, 0.7264], ["O", 0.1471, 0.7603, 0.7739], ["O", 0.9457, 0.2662, 0.5444], ["Al", 0.5713, 0.6839, 0.5106], ["Al", 0.8854, 0.6339, 0.5658], ["Nd", 0.291, 0.7369, 0.9291], ["O", 0.5415, 0.5662, 0.547], ["Al", 0.3286, 0.5811, 0.848], ["Al", 0.4231, 0.3543, 0.7548], ["O", 0.0081, 0.6584, 0.9584], ["Al", 0.5086, 0.5558, 0.7744], ["O", 0.8367, 0.6534, 0.8928], ["O", 0.6097, 0.2701, 0.5755], ["Nd", 0.0321, 0.4024, 0.6679], ["Nd", 0.4831, 0.031, 0.9335], ["Nd", 0.0582, 0.7531, 0.706], ["O", 0.4547, 0.22, 0.7277], ["O", 0.0179, 0.9437, 0.8674], ["Al", 0.3553, 0.879, 0.4931], ["O", 0.0103, 0.5965, 0.598], ["O", 0.4693, 0.9845, 0.477], ["O", 0.7095, 0.0205, 0.9541], ["O", 0.6435, 0.7747, 0.5492], ["O", 0.5575, 0.2283, 0.9618], ["O", 0.0008, 0.0444, 0.7041], ["Al", 0.3849, 0.9567, 0.846], ["O", 0.347, 0.2093, 0.8979], ["Nd", 0.6544, 0.7465, 0.8911]]}, "structure_after_r2scan": {"lattice_angstrom": [[10.88, 0.0, 0.0], [0.0, 10.88, 0.0], [0.0, 0.0, 31.568]], "sites_fractional": [["Si", 0.0081, 0.0088, 0.4312], ["Si", 0.2255, 0.2148, 0.4363], ["Si", 0.0352, 0.5078, 0.4324], ["Si", 0.2162, 0.7331, 0.4244], ["Si", 0.5238, 0.0375, 0.4316], ["Si", 0.7287, 0.2476, 0.4346], ["Si", 0.5113, 0.5221, 0.4296], ["Si", 0.7235, 0.7257, 0.4318], ["Si", 0.1342, 0.3673, 0.3893], ["Si", 0.3722, 0.1255, 0.3889], ["Si", 0.1105, 0.8741, 0.384], ["Si", 0.374, 0.6314, 0.3868], ["Si", 0.6232, 0.38, 0.3884], ["Si", 0.869, 0.1301, 0.3918], ["Si", 0.625, 0.8796, 0.3909], ["Si", 0.8766, 0.6165, 0.393], ["Si", 0.9991, 0.2493, 0.3463], ["Si", 0.2489, 0.998, 0.3448], ["Si", 0.9891, 0.744, 0.3442], ["Si", 0.2533, 0.4976, 0.3449], ["Si", 0.4972, 0.2528, 0.3453], ["Si", 0.7521, 0.0014, 0.3461], ["Si", 0.5007, 0.7554, 0.3449], ["Si", 0.7513, 0.4999, 0.3455], ["Si", 0.125, 0.125, 0.3016], ["Si", 0.375, 0.375, 0.3016], ["Si", 0.125, 0.625, 0.3016], ["Si", 0.375, 0.875, 0.3016], ["Si", 0.625, 0.125, 0.3016], ["Si", 0.875, 0.375, 0.3016], ["Si", 0.625, 0.625, 0.3016], ["Si", 0.875, 0.875, 0.3016], ["Si", 0.0, 0.0, 0.2585], ["Si", 0.25, 0.25, 0.2585], ["Si", 0.0, 0.5, 0.2585], ["Si", 0.25, 0.75, 0.2585], ["Si", 0.5, 0.0, 0.2585], ["Si", 0.75, 0.25, 0.2585], ["Si", 0.5, 0.5, 0.2585], ["Si", 0.75, 0.75, 0.2585], ["Si", 0.125, 0.375, 0.2154], ["Si", 0.375, 0.125, 0.2154], ["Si", 0.125, 0.875, 0.2154], ["Si", 0.375, 0.625, 0.2154], ["Si", 0.625, 0.375, 0.2154], ["Si", 0.875, 0.125, 0.2154], ["Si", 0.625, 0.875, 0.2154], ["Si", 0.875, 0.625, 0.2154], ["Si", 0.0, 0.25, 0.1723], ["Si", 0.25, 0.0, 0.1723], ["Si", 0.0, 0.75, 0.1723], ["Si", 0.25, 0.5, 0.1723], ["Si", 0.5, 0.25, 0.1723], ["Si", 0.75, 0.0, 0.1723], ["Si", 0.5, 0.75, 0.1723], ["Si", 0.75, 0.5, 0.1723], ["Si", 0.125, 0.125, 0.1292], ["Si", 0.375, 0.375, 0.1292], ["Si", 0.125, 0.625, 0.1292], ["Si", 0.375, 0.875, 0.1292], ["Si", 0.625, 0.125, 0.1292], ["Si", 0.875, 0.375, 0.1292], ["Si", 0.625, 0.625, 0.1292], ["Si", 0.875, 0.875, 0.1292], ["Si", 0.0005, 0.9943, 0.0853], ["Si", 0.2478, 0.2543, 0.0852], ["Si", 0.0046, 0.4937, 0.0835], ["Si", 0.2508, 0.7477, 0.0847], ["Si", 0.5036, 0.9981, 0.086], ["Si", 0.7575, 0.2442, 0.0847], ["Si", 0.5014, 0.5023, 0.0865], ["Si", 0.7495, 0.7509, 0.0881], ["Si", 0.1276, 0.3702, 0.0347], ["Si", 0.379, 0.1271, 0.0454], ["Si", 0.1156, 0.8606, 0.0409], ["Si", 0.3832, 0.6302, 0.0408], ["Si", 0.6308, 0.3761, 0.0454], ["Si", 0.8812, 0.1159, 0.0389], ["Si", 0.6333, 0.8762, 0.0427], ["Si", 0.871, 0.6246, 0.0462], ["Si", 0.0338, 0.2021, 0.9934], ["Si", 0.2423, 0.0035, 0.0079], ["Si", 0.9637, 0.751, 0.9961], ["Si", 0.2844, 0.4839, 0.9978], ["Si", 0.4915, 0.271, 0.0036], ["Si", 0.7713, 0.9732, 0.9951], ["Si", 0.5375, 0.7357, 0.9978], ["Si", 0.7327, 0.5207, 0.0027], ["O", 0.8016, 0.1391, 0.8602], ["O", 0.7584, 0.0092, 0.5287], ["O", 0.9812, 0.2058, 0.9454], ["O", 0.5152, 0.7988, 0.9505], ["Nd", 0.3456, 0.8986, 0.598], ["Al", 0.2847, 0.2724, 0.8432], ["Al", 0.3192, 0.9668, 0.7004], ["Al", 0.9007, 0.9109, 0.6042], ["O", 0.2007, 0.6908, 0.8657], ["O", 0.2657, 0.2344, 0.4857], ["O", 0.7717, 0.6401, 0.6093], ["Al", 0.298, 0.7773, 0.7727], ["Nd", 0.4043, 0.6224, 0.6679], ["O", 0.7487, 0.7791, 0.4813], ["O", 0.9492, 0.6072, 0.6887], ["O", 0.9621, 0.9512, 0.4768], ["Al", 0.6091, 0.6534, 0.5951], ["Al", 0.0838, 0.0767, 0.6558], ["O", 0.6503, 0.2148, 0.6672], ["O", 0.2707, 0.5445, 0.9515], ["O", 0.8693, 0.8627, 0.9808], ["O", 0.907, 0.8128, 0.5569], ["O", 0.7986, 0.2106, 0.7394], ["O", 0.7385, 0.9562, 0.7325], ["O", 0.4475, 0.6321, 0.8823], ["Nd", 0.6952, 0.2756, 0.8093], ["O", 0.9534, 0.4237, 0.899], ["O", 0.9311, 0.0495, 0.7878], ["O", 0.3067, 0.2904, 0.7842], ["O", 0.1937, 0.6459, 0.6651], ["Al", 0.0118, 0.3889, 0.8501], ["O", 0.4389, 0.4622, 0.4683], ["O", 0.5387, 0.1057, 0.792], ["O", 0.391, 0.3758, 0.987], ["O", 0.8967, 0.3565, 0.8106], ["O", 0.0601, 0.5193, 0.8204], ["O", 0.8634, 0.322, 0.6548], ["O", 0.1121, 0.1119, 0.4475], ["O", 0.6357, 0.3399, 0.8788], ["Nd", 0.438, 0.1837, 0.533], ["O", 0.0458, 0.3829, 0.7403], ["O", 0.5404, 0.5196, 0.6236], ["Al", 0.8466, 0.8891, 0.5094], ["O", 0.7159, 0.7025, 0.6944], ["O", 0.3605, 0.6377, 0.7956], ["O", 0.2563, 0.1769, 0.5763], ["O", 0.3152, 0.4312, 0.8551], ["Nd", 0.0945, 0.1886, 0.7671], ["O", 0.2507, 0.8201, 0.4631], ["O", 0.2736, 0.9601, 0.535], ["O", 0.1497, 0.1027, 0.9826], ["O", 0.3925, 0.88, 0.7997], ["O", 0.7798, 0.3162, 0.4758], ["Nd", 0.1074, 0.1296, 0.5301], ["O", 0.2719, 0.0654, 0.7405], ["O", 0.7498, 0.9817, 0.6108], ["O", 0.879, 0.6151, 0.7727], ["Al", 0.4953, 0.1866, 0.6758], ["O", 0.0094, 0.4293, 0.4742], ["O", 0.5289, 0.4197, 0.7929], ["O", 0.7992, 0.4681, 0.9601], ["O", 0.6195, 0.6725, 0.7723], ["O", 0.0013, 0.0389, 0.607], ["Al", 0.8372, 0.6763, 0.6585], ["O", 0.4541, 0.762, 0.5055], ["Nd", 0.006, 0.726, 0.8329], ["O", 0.6199, 0.1458, 0.4476], ["Nd", 0.1342, 0.0919, 0.898], ["Al", 0.2634, 0.289, 0.6167], ["Al", 0.7548, 0.309, 0.6977], ["O", 0.8518, 0.5315, 0.5319], ["Al", 0.9608, 0.4744, 0.7771], ["O", 0.521, 0.7671, 0.63], ["O", 0.5086, 0.0129, 0.5734], ["O", 0.456, 0.0222, 0.6749], ["Al", 0.5121, 0.3747, 0.6011], ["Nd", 0.773, 0.2448, 0.9218], ["O", 0.3222, 0.9334, 0.9724], ["Nd", 0.6513, 0.9016, 0.6699], ["Nd", 0.7964, 0.2092, 0.5968], ["O", 0.2926, 0.9455, 0.8918], ["O", 0.1323, 0.62, 0.4443], ["O", 0.9035, 0.826, 0.6513], ["Nd", 0.3678, 0.5565, 0.5275], ["O", 0.6143, 0.6283, 0.4504], ["O", 0.3928, 0.3789, 0.5632], ["O", 0.209, 0.4431, 0.6194], ["Al", 0.8901, 0.39, 0.5093], ["Al", 0.1733, 0.6016, 0.6112], ["O", 0.2912, 0.6838, 0.5864], ["O", 0.1516, 0.2238, 0.654], ["Nd", 0.4551, 0.4, 0.9091], ["Al", 0.8773, 0.0075, 0.8401], ["Al", 0.6528, 0.9511, 0.5648], ["O", 0.6306, 0.6209, 0.9837], ["O", 0.3386, 0.8102, 0.7178], ["Al", 0.9014, 0.5548, 0.925], ["O", 0.1161, 0.2587, 0.8457], ["Al", 0.859, 0.0627, 0.7373], ["Al", 0.3864, 0.1373, 0.7733], ["O", 0.775, 0.8766, 0.837], ["O", 0.201, 0.9549, 0.6605], ["Nd", 0.6157, 0.909, 0.7912], ["O", 0.304, 0.1038, 0.8247], ["O", 0.4248, 0.5097, 0.728], ["O", 0.5273, 0.9402, 0.8683], ["O", 0.4176, 0.2821, 0.6387], ["Al", 0.7446, 0.6061, 0.74], ["O", 0.7302, 0.4492, 0.7253], ["O", 0.1362, 0.775, 0.7724], ["O", 0.9421, 0.269, 0.5444], ["Al", 0.6067, 0.7117, 0.5113], ["Al", 0.8913, 0.6395, 0.5687], ["Nd", 0.2982, 0.7459, 0.9268], ["O", 0.57, 0.5846, 0.5443], ["Al", 0.3168, 0.5907, 0.8476], ["Al", 0.4221, 0.3673, 0.7542], ["O", 0.9963, 0.6611, 0.9564], ["Al", 0.498, 0.5711, 0.7755], ["O", 0.8303, 0.6572, 0.8897], ["O", 0.6125, 0.2741, 0.5749], ["Nd", 0.0388, 0.4227, 0.669], ["Nd", 0.4787, 0.0329, 0.9326], ["Nd", 0.075, 0.7767, 0.7016], ["O", 0.4533, 0.2336, 0.7267], ["O", 0.0117, 0.9545, 0.8655], ["Al", 0.3584, 0.8862, 0.4949], ["O", 0.0207, 0.6074, 0.5987], ["O", 0.455, 0.0048, 0.4762], ["O", 0.704, 0.0285, 0.9533], ["O", 0.6499, 0.7918, 0.5587], ["O", 0.5525, 0.2308, 0.9581], ["O", 0.9949, 0.0603, 0.7038], ["Al", 0.3763, 0.969, 0.8451], ["O", 0.3435, 0.2187, 0.8953], ["Nd", 0.6471, 0.7523, 0.8888]]}, "definitions": "The barrier for holes is the channel's valence edge less the insulator's, and that for electrons is the insulator's conduction edge less the channel's. By our own rule, the glass's valence edge passes over one filled level for every 20 anions, which in oxides usually puts it 0.2 to 0.7 eV under the highest, and with nitrogen can put it further. Its conduction edge passes over up to as many empty levels that are spread over fewer than ten atoms.", "run_times": ["r²SCAN and HSE06 on the channel's crystal in our DFT code (8 atoms): 26 s on 16 vCPUs (Intel Xeon).", "melt, quench and vibrations of the glass with PET-MAD, 6 runs (110 atoms): 1,708 to 1,842 s each on 4 vCPUs (Intel Xeon).", "r²SCAN relaxation of the glass in our DFT code, 6 runs (110 atoms): 166 to 825 s each on 16 vCPUs (AMD EPYC, Intel Xeon).", "levels of the glass in our DFT code, once with HSE06 and twice with dielectric-dependent PBE0, 6 runs (110 atoms): 182 to 276 s each on 16 vCPUs (AMD EPYC).", "melt and quench of the insulator on the channel with PET-MAD, 10 runs (224 atoms): 837 to 1,751 s each on 16 vCPUs (AMD EPYC).", "r²SCAN relaxation of the stack in our DFT code, 10 runs (224 atoms): 132 to 279 s each on 16 vCPUs (AMD EPYC, Intel Xeon)."]}